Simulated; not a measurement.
{"formula": "VIr2Pd", "space_group": "Amm2", "property": "Mössbauer parameters", "of": {"nucleus": "193Ir"}, "method": {"name": "r²SCAN", "program": "dft", "known_error": "These runs use the DFT code's usual PAW data, as the ground state did."}, "notes": ["The hyperfine field rests on the calculated magnetic order, leaves out its orbital and dipolar parts, which can be as large, and isn't given as a value. It has hardly been tested at this nucleus, and may be several times off.", "Spin–orbit coupling is left out, which can move the gradients at and beside Ir. In our tests it moved some heavy elements' by next to nothing, and Bi's in Bi₂Se₃ by over half.", "The gradients are those of the magnetic state, whose order, uneven filling of the orbitals or slight distortion can give a site a gradient or an asymmetry that the structure's symmetry forbids."], "caution": "The crystal's structure or ground state is in some doubt; see the notes after the results.", "values": {"sites": {"Ir1": {"isomer_shift_mm_per_s": 0.63, "quadrupole_splitting_mm_per_s": -1.27, "Vzz_1e21_V_per_m2": -7.94, "asymmetry": 0.49, "Vzz_axis": "along c", "contact_hyperfine_field_T": null}, "Ir2": {"isomer_shift_mm_per_s": 0.78, "quadrupole_splitting_mm_per_s": -1.57, "Vzz_1e21_V_per_m2": -10.1, "asymmetry": 0.28, "Vzz_axis": "along a", "contact_hyperfine_field_T": null}, "Ir3": {"isomer_shift_mm_per_s": 0.75, "quadrupole_splitting_mm_per_s": 1.19, "Vzz_1e21_V_per_m2": 7.19, "asymmetry": 0.69, "Vzz_axis": "towards a neighbouring V", "contact_hyperfine_field_T": null}}, "mean_isomer_shift_mm_per_s": 0.73}, "structure": {"cell": {"a": 4.334, "b": 5.423, "c": 9.479}, "sites": [["V", "2a", 0, 0, 0], ["V", "2b", 0.5, 0, 0.3452], ["Ir", "2a", 0, 0, 0.5052], ["Ir", "2b", 0.5, 0, 0.8403], ["Ir", "4d", 0, 0.2496, 0.7587], ["Pd", "4e", 0.5, 0.2463, 0.0917]], "relaxed_in": "r²SCAN", "starting_structure": "a calculated one from the Open Quantum Materials Database"}, "ground_state": {"method": "r²SCAN", "program": "dft", "energy_above_hull_meV_per_atom": 82, "magnetic_order": "ferromagnetic", "kind_of_order_is_decided_in_this_method": false}, "notes_on_the_results": {"notes": ["The parameters are for atoms at rest. Velocities are for the γ ray of 73 keV. The splitting has the sign of eQVzz, for the ground level's tabulated quadrupole moment Q of +751 mb (Stone, IAEA, INDC(NDS)-0833, 2021). A site's number counts its element's sites in the structure's order.", "At Ir1 the calculation gives a contact hyperfine field of −6.3 T, counted as positive along the crystal's net spin moment.", "At Ir2 the calculation gives a contact hyperfine field of −4.6 T, counted as positive along the crystal's net spin moment.", "At Ir3 the calculation gives a contact hyperfine field of −2.4 T, counted as positive along the crystal's net spin moment.", "By Löwdin's projections in the DFT code, Ir1's d orbitals hold 7.95 electrons, and dxy + dx²−y² − (dxz + dyz)/2 − dz² is +0.06, with z along the axis of Vzz; Ir2's d orbitals hold 7.90 electrons, and dxy + dx²−y² − (dxz + dyz)/2 − dz² is +0.13, with z along the axis of Vzz; Ir3's d orbitals hold 7.90 electrons, and dxy + dx²−y² − (dxz + dyz)/2 − dz² is +0.01, with z along the axis of Vzz. These counts move charge from anions to cations, so they compare only between sites with like neighbours, and to about 0.03 electron. A positive imbalance makes Vzz more positive, but uneven p orbitals, which aren't counted, often outweigh it.", "The isomer shift is against Ir metal, from the density at the nucleus by a straight line that is fitted to the measured shifts of 7 sites. So few sites make the known error itself unsure, and five of them are complex ions, which we calculated in salts of our own choice.", "The remaining notes are on the crystal's structure and ground state.", "The magnetic order is undecided, since the lowest states are too close to rank with confidence. DFT often gives a metal weak moments that the real one lacks, so this one's may not be real."]}, "run_times": {"this_property": ["r²SCAN single point with electric field gradients (8 atoms, 3,510 k-points, spin-polarised): 3.3 min on 16 vCPUs (Intel Xeon).", "r²SCAN single point with electric field gradients on a coarser k-mesh as a check (8 atoms, 1,728 k-points, spin-polarised): 84 s on 16 vCPUs (Intel Xeon).", "r²SCAN single point (8 atoms, 864 k-points, spin-polarised): 2.1 min on 16 vCPUs (Intel Xeon).", "Together these used 1.8 vCPU-hours."]}}